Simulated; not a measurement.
{"formula": "VFeNi2", "space_group": "P4/mmm", "property": "Bader charges", "method": {"name": "r²SCAN, with Bader's analysis of the density", "program": "our DFT code", "known_error": "In our tests on over 100 crystals, our DFT code's and VASP's mean charges of an element differed by 0.01 e in the median, and by about 0.3 e at most, in perchlorates, where our DFT code's match a calculation with all the electrons."}, "notes": ["A Bader charge is not an oxidation state: in a salt it's usually smaller, and in an alloy it also counts how the atoms share the space.", "Our own script averages the atoms' charges, and gives any maximum of the density on a bond between two like atoms of a non-metal or metalloid to those atoms.", "Electrons between the atoms, as in an electride, count as an atom's unless the density has a maximum there.", "The remaining notes are on the crystal's structure and ground state.", "r²SCAN puts the magnetic metals Cr, Fe and Co too low in energy beside many of their compounds, so one that has been made can seem unstable, most of all where that element is among its competing phases.", "r²SCAN can give a metal moments that are too large, or that the real one lacks, and can choose the wrong order."], "values": {"mean_charges_e": {"V": 1.03, "Fe": -0.01, "Ni": -0.51}, "mean_basin_volumes_Å3": {"V": 9.5, "Fe": 11.5, "Ni": 12.2}}, "structure": {"cell": {"a": 3.521, "c": 3.659}, "sites": [["V", "1a", 0, 0, 0], ["Fe", "1c", 0.5, 0.5, 0], ["Ni", "2e", 0, 0.5, 0.5]], "relaxed_in": "r²SCAN", "starting_structure": "a calculated one from the Alexandria database"}, "ground_state": {"method": "r²SCAN", "program": "our DFT code", "energy_above_hull_meV_per_atom": 38, "magnetic_order": "ferrimagnetic"}, "run_times": {"this_property": ["Our DFT code, r²SCAN single point with Bader charges (4 atoms, 4,608 k-points, spin-polarised): 94 s on 4 vCPUs (AMD EPYC)."]}}